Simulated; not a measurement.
{"formula": "SrCuScS3", "space_group": "P2_1/m", "property": "refractive index and optical absorption", "method": {"name": "r²SCAN by independent particles, moved to HSE06's gap, without excitons, local fields, phonons or spin–orbit coupling", "program": "dft", "known_error": "In our tests on 54 crystals with direct gaps over 1.2 eV, it missed the refractive index measured below the gap by 3% on average, while Abbe numbers were about a quarter too high, and absorption near the edge was often only half the measured."}, "notes": ["The onsets share the error of HSE06's gap. In our tests on 80 compounds of Cu or Ag, HSE06 missed the measured gap by 0.35 eV on average, and was usually too narrow.", "The remaining notes are on the crystal's structure and ground state.", "r²SCAN puts Cu's and Ag's filled d levels too high, so such a compound's gap is typically 0.6 to 1.1 eV too narrow, and can close."], "caution": "Some of these results are doubtful; see the notes after them.", "structure": {"cell": {"a": 7.958, "b": 3.818, "c": 8.545, "beta": 105.77}, "sites": [["Sr", "2e", 0.2007, 0.25, 0.2438], ["Cu", "2e", 0.0856, 0.25, 0.5907], ["Sc", "2e", 0.6751, 0.25, 0.1612], ["S", "2e", 0.1097, 0.25, 0.8647], ["S", "2e", 0.5509, 0.25, 0.8436], ["S", "2e", 0.7725, 0.25, 0.4728]], "relaxed_in": "r²SCAN", "starting_structure": "a calculated one from the Open Quantum Materials Database"}, "values": {"refractive_index_at_long_wavelengths": 2.49, "electronic_permittivity": 6.19, "refractive_index_at_589_nm": 2.7, "refractive_index_at_589_nm_by_polarisation": {"at 30° from a": 2.55, "along b": 2.71, "at 46° from c": 2.85}, "birefringence_at_long_wavelengths": 0.172, "birefringence_at_589_nm": 0.293, "abbe_number": null, "onset_of_direct_absorption_at_1_per_μm_eV": 2.34, "onset_above_band_gap_eV": 0.87, "onset_of_direct_absorption_at_10_per_μm_eV": 3.12, "direct_absorption_at_589_nm_per_μm": 0.61, "efficiency_of_an_ideal_solar_cell_0.5_μm_thick_by_direct_absorption_percent": 11.5}, "ground_state": {"method": "r²SCAN", "program": "dft", "energy_above_hull_meV_per_atom": 16, "magnetic_order": "none"}, "notes_on_the_results": {"notes": ["Every transition is moved up by 0.74 eV, which makes the least direct gap 1.49 eV, as in HSE06. That is also its band gap, to within 0.02 eV.", "The transition across r²SCAN's least direct gap, at Γ, is forbidden or nearly so: its Kane energy 2|p|²/m is under 0.01 eV. The first transition at that point whose mean Kane energy is 1 eV or more lies 1.89 eV higher.", "Direct absorption that is under 1 per μm, but can still matter in a thick piece, begins at the least direct gap of 1.49 eV.", "Some polarisation reaches 1 per μm at 2.00 eV, and at 2.55 eV all of them do, a spread of 0.55 eV. The first polarisation lies at 35° from a and the last along b, 90° apart. In between, the strongest absorption falls back to 1.3 per μm, at 2.22 eV.", "Up to 8 eV, the mean ε₂, smoothed by 0.1 eV, has peaks of 5.3 at 3.3 eV, 5.2 at 3.8 eV, 6.5 at 5.3 eV and 7.5 at 6.8 eV.", "Light of 589 nm lies above the direct gap, so the index there is the real part of a complex one, which we haven't tested and which can change fast with the wavelength. The mean index rises by 0.1848 from 656 to 486 nm, for an Abbe number of 9.2, which doesn't count, since the crystal absorbs at or near those wavelengths.", "Sunlight (AM1.5G) offers 29.7 mA/cm² above the band gap of 1.48 eV, of which a film 500 nm thick on a mirror, with no reflection at its front, absorbs 10.8. With only the radiative loss of a perfect absorber with that gap, a film's efficiency would be 11.5%.", "The remaining notes are on the crystal's structure and ground state.", "The crystal lies 16 meV per atom above another structure of this formula, one from Alexandria in space group Cmcm."]}, "run_times": {"this_property": ["HSE06 single point with band energies (12 atoms, 70 k-points, bands at 3 k-points): 33 s on 16 vCPUs (AMD EPYC).", "r²SCAN single point with independent-particle optics (12 atoms, 144 k-points, 72-point k-mesh for the optics, 126 bands, k·p interpolation between the k-points): 84 s on 4 vCPUs (AMD EPYC).", "r²SCAN single point with independent-particle optics (12 atoms, 144 k-points, 1 k-point for the optics, 38 empty bands): 33 s on 4 vCPUs (AMD EPYC).", "Together these used 17 vCPU-minutes."]}}